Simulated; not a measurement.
{"formula": "CaO2", "space_group": "C2/c", "property": "orbital make-up of the electronic states", "method": {"name": "r²SCAN, with Löwdin's projections of the states", "program": "our DFT code", "known_error": "In our tests on 61 crystals, our DFT code and VASP agreed within 0.05 eV on a centre and 1 point on a share nine times in ten, but another choice of orbitals often changes a share by 10 to 60% of itself, and typically moves a centre by 0.1 eV, or by 0.3 for an early metal's d and 0.7 for a metal's p."}, "notes": ["Our DFT code projects the states on free atoms' orbitals, made orthogonal by Löwdin's method, and our own script averages over energy, so counts and shares are approximate.", "A shell's centre is the mean energy of the middle 80% of its filled states, over all its element's atoms, and its marks are the means around their 10% and 90% points. Its count includes its share of the bonds, so a formally empty shell has one too.", "What a shell has below the lowest energy that is counted, as in the 2s bands of N, O and F, is left out, so its count can be short.", "Energies are from the valence-band top, and states are counted down to −12 eV. A shell may have gaps between its marks, so its centre is a mean and needn't be a level. Weight in a distant band can pull a mark far out, and the centre too.", "The shares of the highest filled and the lowest empty state are means over any states that are degenerate with them. Those within 0.3 eV can differ, since a flatter band nearby can outweigh that state.", "The rest of the states lies in shells that aren't named, such as most elements' outer s, or in no orbital, as between the atoms. Most metals' empty p shells aren't projected on, so their neighbours' counts and shares take in part of that weight.", "The empty d shell of Ca is projected on for the shares, and not for the counts.", "The d shell of Ca is wide enough to take in part of the neighbours' states, so its weight in the filled states can be too high.", "The remaining notes are on the crystal's structure and ground state.", "The gap in r²SCAN is typically 20 to 30% too narrow, by our tests."], "values": {"filled_shells": {"O 2p": {"electrons_per_atom": 4.7, "centre_eV": -3.2, "lower_mark_eV": -5.7, "upper_mark_eV": -0.5}}, "shares_within_0.3_eV_of_the_valence_band_top_percent": {"O 2p": 95, "Ca 3d": 4, "the rest": 1}, "shares_within_0.3_eV_of_the_conduction_band_bottom_percent": {"O 2p": 55, "Ca 3d": 20, "the rest": 25}, "shares_of_the_highest_filled_state_percent": {"O 2p": 98, "Ca 3d": 2, "the rest": 1}, "shares_of_the_lowest_empty_state_percent": {"O 2p": 51, "Ca 3d": 23, "the rest": 26}}, "structure": {"cell": {"a": 6.768, "b": 3.636, "c": 6.995, "beta": 118.15}, "sites": [["Ca", "4e", 0, 0.1422, 0.25], ["O", "8f", 0.2434, 0.1434, 0.0879]], "relaxed_in": "r²SCAN", "starting_structure": "a calculated one from the Open Quantum Materials Database"}, "ground_state": {"method": "r²SCAN", "program": "our DFT code", "energy_above_hull_meV_per_atom": 0, "magnetic_order": "none"}, "run_times": {"this_property": ["Our DFT code, r²SCAN single point with density of states, 2 runs (6 atoms, 8×8×8 k-mesh, 18×18×18 k-mesh for the density of states): 11 to 14 s each on 16 vCPUs (AMD EPYC).", "Of these, the runs added for the analysis of the shells (methods run: r²SCAN) used 3.7 vCPU-minutes.", "Of these, the runs added for the analysis of the band edges (methods run: r²SCAN) used 2.9 vCPU-minutes.", "A calculation may also rest on runs that weren't added for it."]}}